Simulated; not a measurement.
{"formula": "HfCu2Zn", "space_group": "Fm-3m", "property": "relaxed structure and formation energy", "method": {"name": "r²SCAN", "program": "dft", "known_error": "On alloys and other crystals with few anions or none in our tests, it missed measured formation enthalpies by 0.05 eV per atom and volumes by 1.5% on average. Its competing phases and elements may have used one too. Put on one zero, their energies agreed within 0.13 meV per atom in nine of ten, but about one magnetic run in fifty ended in another state."}, "notes": ["A learned potential took the relaxation's first steps, and DFT finished it. No distortion of lower symmetry was looked for, except any that an order of spins or orbitals brings, so the crystal may be unstable against one.", "The values with spin–orbit coupling rest on a further run, with no atom moved. All the others leave it out.", "The hull is built from a list of measured and predicted phases of these elements, in the same method. Most of those were relaxed by a learned potential and then loosely by DFT, which in a few left the potential's cell as it was.", "In our tests the cohesive energies of 22 transition metals missed by 0.4 eV per atom on average, and a compound carries its elements' errors in proportion.", "The states at the Fermi level are averaged over about 0.1 eV.", "The formation energy is relative to hcp Hf, fcc Cu and hcp Zn.", "The relaxed crystal is itself among the listed phases, one from the Materials Project."], "structure": {"cell": {"a": 6.117}, "sites": [["Hf", "4a", 0, 0, 0], ["Cu", "8c", 0.25, 0.25, 0.25], ["Zn", "4b", 0.5, 0.5, 0.5]], "relaxed_in": "r²SCAN", "before_relaxation": {"source": "a calculated one from the Materials Project", "space_group": "Fm-3m", "cell": {"a": 6.106}, "sites": [["Hf", "4a", 0, 0, 0], ["Cu", "8c", 0.25, 0.25, 0.25], ["Zn", "4b", 0.5, 0.5, 0.5]]}}, "values": {"formation_energy_eV_per_atom": -0.215, "energy_above_hull_meV_per_atom": 0, "cohesive_energy_eV_per_atom": 4.12, "band_gap_eV": 0.0, "states_at_fermi_level_per_eV_per_atom": 0.31, "unenhanced_sommerfeld_coefficient_mJ_per_K2_per_mol_of_atoms": 0.74, "density_g_per_cm3": 10.76, "volume_Å3_per_atom": 14.31, "magnetic_order": "none", "formation_energy_with_spin_orbit_eV_per_atom": -0.214, "band_gap_with_spin_orbit_eV": 0.0, "states_at_fermi_level_with_spin_orbit_per_eV_per_atom": 0.32, "dimensions_of_bonding": 3, "is_polar": false, "nearest_neighbours_Å": {"Cu–Zn": 2.65, "Hf–Cu": 2.65}, "neighbours": {"Hf": "8 Cu at 2.65 Å and 6 Zn at 3.06 Å", "Cu": "4 Hf at 2.65 Å, 4 Zn at 2.65 Å and 6 Cu at 3.06 Å", "Zn": "8 Cu at 2.65 Å and 6 Hf at 3.06 Å"}, "lowest_mixture_of_other_formulas": [{"formula": "Hf2Cu7", "space_group": "C2/m", "share_of_atoms": 0.433, "formation_energy_eV_per_atom": -0.168, "structure_is_by_analogy": true}, {"formula": "HfCuZn", "space_group": "P-62m", "share_of_atoms": 0.288, "formation_energy_eV_per_atom": -0.256, "structure_is_from": "Alexandria"}, {"formula": "Hf6Cu7Zn16", "space_group": "Fm-3m", "share_of_atoms": 0.279, "formation_energy_eV_per_atom": -0.238, "structure_is_from": "the Materials Project"}], "energy_above_that_mixture_meV_per_atom": -2}, "notes_on_the_results": {"notes": ["Another structure of this formula, one from OQMD in space group P6_3/mmc, lies 9 meV per atom above the crystal.", "No lower state came from starting with parallel spins."]}, "run_times": {"relaxation_and_ground_state": ["The learned potential PET-MAD, first guess at the structure, which DFT may not use (4 atoms): 10 s on 4 vCPUs (Intel Xeon).", "r²SCAN single point, 4 runs (4 atoms): from 5 s (8×8×8 k-mesh, light settings) to 9 s (8×8×8 k-mesh, spin-polarised, light settings) on 4 vCPUs (AMD EPYC), summing to 29 s.", "r²SCAN relaxation, 2 runs (4 atoms): 4 s (9×9×9 k-mesh, 4 steps) and 11 s (15×15×15 k-mesh, 2 steps) on 4 vCPUs (AMD EPYC).", "r²SCAN single point with band energies (4 atoms, 9×9×9 k-mesh, bands at 132 k-points): 10 s on 4 vCPUs (AMD EPYC).", "r²SCAN single point with density of states (4 atoms, 13×13×13 k-mesh): 8 s on 4 vCPUs (AMD EPYC).", "r²SCAN+SOC single point with density of states (4 atoms, 13×13×13 k-mesh): 12 s on 16 vCPUs (AMD EPYC).", "Together these used 8.0 vCPU-minutes."]}}